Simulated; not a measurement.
{"formula": "Cr3Se2S2", "space_group": "C2/m", "property": "magnetocrystalline anisotropy and orbital moments", "method": {"name": "r²SCAN with spin–orbit coupling, in the projected form, by second variation, summed by tetrahedra, without the spins' canting", "program": "dft", "known_error": "On 20 ferromagnetic metals in our tests, given their measured structures and orders, it had the measured easy direction for 16 and the anisotropy constant within a factor of two for 10, but another order can reverse its sign. r²SCAN has no unique form for spins that can tilt. On 60 random magnets with small cells, in the DFT code but with smearing, older PAW data and coarser k-meshes, the spin–orbit part in its multicollinear form, which we trust less, differed from the projected form's by a median of 21%, and had the other sign for 6."}, "notes": ["The anisotropy field is 2K/M, the magnetic hardness is √(K/μ₀M²), and the bound on the energy product is for a coercivity as large as that field.", "The anisotropy is for 0 K, and includes the dipolar energy. We haven't tested the orbital moments against measurements.", "An element's sites are numbered as they come in the structure.", "The remaining notes are on the crystal's structure and ground state.", "Without a U, r²SCAN can turn an insulating sulfide or selenide with moments into a metal, as r²SCAN did GaV₄S₈ in our tests, though most such metals had no gap in HSE06 either.", "r²SCAN can give a metal moments that are too large, or that the real one lacks, and can choose the wrong order.", "r²SCAN's large moments on Cr made several metals' volumes over 5% too large in our tests."], "structure": {"cell": {"a": 12.873, "b": 3.54, "c": 6.263, "beta": 115.18}, "sites": [["Cr", "2a", 0, 0, 0], ["Cr", "4i", 0.2613, 0, 0.2671], ["Se", "4i", 0.1223, 0, 0.4565], ["S", "4i", 0.364, 0, 0.0121]], "relaxed_in": "r²SCAN", "starting_structure": "a calculated one from the Open Quantum Materials Database"}, "values": {"anisotropy_constant_MJ_per_m3": 0.21, "anisotropy_energy_meV_per_magnetic_atom": 0.057, "easy_axis": "[0.32 0 1]", "hard_axis": "[3 0 −2]", "direction_is_clear_of_the_k_point_error": true, "anisotropy_field_T": 0.59, "magnetic_hardness_parameter": 0.57, "bound_on_the_energy_product_kJ_per_m3": 162, "spin_magnetisation_T": 0.9, "orbital_moments_μB": {"spins along [0.32 0 1]": {"Cr1": -0.021, "Cr2": -0.003, "Se": 0.01}, "spins along b": {"Cr1": -0.005, "Cr2": -0.007, "Se": 0.007}}}, "ground_state": {"method": "r²SCAN", "program": "dft", "energy_above_hull_meV_per_atom": 16, "magnetic_order": "ferromagnetic"}, "notes_on_the_results": {"notes": ["Spin–orbit coupling is added to the collinear state by second variation. In r²SCAN the spin moments within atomic spheres are Cr1 3.34, Cr2 3.04, Se −0.14, S −0.08 μB.", "The easiest direction is [0.32 0 1]. Spins along b cost 0.057 meV per magnetic atom more, and along [3 0 −2], the hardest, 0.062. The barrier between the first two is K = 0.213 MJ/m³, to within about 0.004 from the k-points and how they are summed.", "In meV per magnetic atom, the energy along b less that along [0.32 0 1] is made of +0.062 from spin–orbit coupling in second variation with smearing, +0.002 from removing the smearing and −0.007 from the dipolar fields between the atoms (without a sample's shape). Half the change in each element's spin–orbit energy is Cr +0.024, Se +0.036, S +0.000. That splits what two elements cause together equally between them, and would add up to the first part if second order were exact.", "Orbital moments are means over a site's atoms, projected on orthogonalised (Löwdin) atomic orbitals, in second variation, and positive where parallel to the atom's spin.", "The dipolar part is summed over the spin density of the run without spin–orbit coupling. It leaves out each atom's field on itself, taking an atom to be all the points that lie nearest to it.", "In its projected form, r²SCAN sees the spin density only along the direction that is being tested, so a tilt of the spins away from that direction has no exchange field. Symmetry lets the spins cant when they lie along some of these directions. The projected form leaves out the energy of that canting, which can exceed the whole anisotropy, and reverse its sign.", "The finest k-mesh has 3,072 points. The directions' energies are summed on it by tetrahedra, which have no smearing but converge more slowly with the k-mesh. The density, the spin and orbital moments and the elements' shares have a Gaussian smearing of 0.1 eV. The PAW data and the cutoff, of 528 eV, are the defaults of the DFT code.", "The remaining notes are on the crystal's structure and ground state.", "Another structure of this formula, one from Alexandria in space group C2/m too but with its atoms arranged differently, lies 16 meV per atom below the crystal."]}, "run_times": {"this_property": ["r²SCAN single point (7 atoms, 384 k-points, spin-polarised): 50 s on 4 vCPUs (Intel Xeon).", "NumPy and SciPy, dipolar sum over the spin density: 7 s on 4 vCPUs (Intel Xeon).", "r²SCAN single point with force-theorem magnetic anisotropy, continued from the converged state, 2 runs (7 atoms, 384 k-points, spin-polarised): 2.4 min and 8.8 min (3,072-point k-mesh for the non-self-consistent bands) on 4 vCPUs (Intel Xeon).", "Together these used 49 vCPU-minutes."]}}